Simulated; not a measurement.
{"formula": "Pd12Au3Sn", "space_group": "P4/mmm", "property": "electric field gradients and quadrupole couplings", "method": {"name": "r²SCAN", "program": "our DFT code", "known_error": "In our tests on 74 crystals, 83 quadrupole couplings of various elements lay typically 10% from the measured ones, and within 25% four times in five, though small ones can be far off."}, "notes": ["The gradients are for atoms at rest. Vzz is the tensor's principal value of largest size. A coupling is the size of eQVzz/h, for the isotope's tabulated quadrupole moment Q (Stone, IAEA, INDC(NDS)-0833, 2021). A site's number counts its element's sites in the structure's order. The gradients are calculated with harder PAW data than usual, which can change the gradients at elements other than Au by about a tenth.", "Spin–orbit coupling is left out, which can move the gradients at and beside Au and Sn. In our tests it moved some heavy elements' by next to nothing, and Bi's in Bi₂Se₃ by over half."], "caution": "Some of these results are doubtful; see the notes after them.", "structure": {"cell": {"a": 3.999, "c": 15.654}, "sites": [["Pd", "1a", 0, 0, 0], ["Pd", "1b", 0, 0, 0.5], ["Pd", "2g", 0, 0, 0.2493], ["Pd", "4i", 0, 0.5, 0.1247], ["Pd", "4i", 0, 0.5, 0.376], ["Au", "1c", 0.5, 0.5, 0], ["Au", "2h", 0.5, 0.5, 0.2498], ["Sn", "1d", 0.5, 0.5, 0.5]], "relaxed_in": "r²SCAN", "starting_structure": "a calculated one from the Alexandria database"}, "values": {"sites": {"Pd1": {"Vzz_1e21_V_per_m2": 3.56, "asymmetry": 0.0, "isotope": "105Pd", "quadrupole_coupling_size_MHz": 56.8, "highest_NQR_line_MHz": 17.0}, "Pd2": {"Vzz_1e21_V_per_m2": -6.49, "asymmetry": 0.0, "isotope": "105Pd", "quadrupole_coupling_size_MHz": 104, "highest_NQR_line_MHz": 31.1}, "Pd3": {"Vzz_1e21_V_per_m2": 2.98, "asymmetry": 0.0, "isotope": "105Pd", "quadrupole_coupling_size_MHz": 47.5, "highest_NQR_line_MHz": 14.3}, "Pd4": {"Vzz_1e21_V_per_m2": 3.16, "asymmetry": 0.24, "isotope": "105Pd", "quadrupole_coupling_size_MHz": 50.4, "highest_NQR_line_MHz": 14.9}, "Pd5": {"Vzz_1e21_V_per_m2": -3.16, "asymmetry": 0.72, "isotope": "105Pd", "quadrupole_coupling_size_MHz": 50.4, "highest_NQR_line_MHz": 14.0}, "Sn": {"Vzz_1e21_V_per_m2": -3.77, "asymmetry": 0.0}}}, "ground_state": {"method": "r²SCAN", "program": "our DFT code", "energy_above_hull_meV_per_atom": 12, "magnetic_order": "none"}, "notes_on_the_results": {"notes": ["At Au2, a coarser mesh of k-points changes the gradient by 21%.", "By Löwdin's projections, Au1's d orbitals hold 9.72 electrons, and dxy + dx²−y² − (dxz + dyz)/2 − dz² is 0.00, with z along the axis of Vzz; Au2's d orbitals hold 9.70 electrons, and dxy + dx²−y² − (dxz + dyz)/2 − dz² is 0.00, with z along the axis of Vzz. These counts move charge from anions to cations, so they compare only between sites with like neighbours, and to about 0.03 electron. A positive imbalance makes Vzz more positive, but uneven p orbitals, which aren't counted, often outweigh it.", "The gradient at Pd1, Pd2, Pd3, Pd4 and Pd5 is what is left of large parts that cancel. In our repeats of gradients over 0.3 × 10²¹ V/m² that passed our other checks, our DFT code's and VASP's sizes differed by over a quarter at 3 of 36 sites of Pd and 12 of 55 of Pt.", "At Pd1, Pd2, Pd3, Pd4, Pd5 and Sn, a coarser mesh of k-points may change the gradient by up to a quarter, or by 0.04 × 10²¹ V/m² where it is small."]}, "run_times": {"this_property": ["Our DFT code, r²SCAN single point with electric field gradients (16 atoms, 726 k-points, 800 eV cutoff): 33 s on 16 vCPUs (AMD EPYC).", "Our DFT code, r²SCAN single point with electric field gradients (16 atoms, 392 k-points, 800 eV cutoff): 3.2 min on 4 vCPUs (Intel Xeon).", "Our DFT code, r²SCAN single point (16 atoms, 864 k-points): 59 s on 16 vCPUs (Intel Xeon).", "Together these used 38 vCPU-minutes."]}}